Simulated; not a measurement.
{"formula": "HfO2", "space_group": "P4_2/nmc", "property": "Bader charges", "method": {"name": "r²SCAN, with Bader's analysis of the density", "program": "our DFT code", "known_error": "In our tests on over 100 crystals, our DFT code's and VASP's mean charges of an element differed by 0.01 e in the median, and by about 0.3 e at most, in perchlorates, where our DFT code's match a calculation with all the electrons."}, "notes": ["A Bader charge is not an oxidation state: in a salt it's usually smaller, and in an alloy it also counts how the atoms share the space.", "Our own script averages the atoms' charges, and gives any maximum of the density on a bond between two like atoms of a non-metal or metalloid to those atoms.", "The values leave out spin–orbit coupling.", "The remaining notes are on the crystal's structure and ground state.", "The gap in r²SCAN is typically 20 to 30% too narrow, by our tests."], "values": {"mean_charges_e": {"Hf": 2.74, "O": -1.37}, "mean_basin_volumes_Å3": {"Hf": 9.7, "O": 11.8}}, "structure": {"origin_choice": 2, "cell": {"a": 3.577, "c": 5.202}, "sites": [["Hf", "2a", 0.75, 0.25, 0.75], ["O", "4d", 0.25, 0.25, 0.0539]], "relaxed_in": "r²SCAN", "starting_structure": "a calculated one from the Materials Project"}, "ground_state": {"method": "r²SCAN", "program": "our DFT code", "energy_above_hull_meV_per_atom": 48, "magnetic_order": "none"}, "notes_on_the_results": {"notes": ["The remaining notes are on the crystal's structure and ground state.", "The crystal lies 48 meV per atom above another structure of this formula, a measured one (COD 1528988) in space group P2_1/c."]}, "run_times": {"this_property": ["Our DFT code, r²SCAN single point with Bader charges (6 atoms, 576 k-points): 12 s on 4 vCPUs (AMD EPYC)."]}}